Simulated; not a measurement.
{"formula": "Tl2TcCl4F2", "space_group": "C2/m", "property": "Bader charges", "method": {"name": "r²SCAN+rVV10, with Bader's analysis of the density", "program": "our DFT code", "known_error": "In our tests on over 100 crystals, our DFT code's and VASP's mean charges of an element differed by 0.01 e in the median, and by about 0.3 e at most, in perchlorates, where our DFT code's match a calculation with all the electrons."}, "notes": ["A Bader charge is not an oxidation state: in a salt it's usually smaller, and in an alloy it also counts how the atoms share the space.", "Our own script averages the atoms' charges, and gives any maximum of the density on a bond between two like atoms of a non-metal or metalloid to those atoms.", "The values leave out spin–orbit coupling.", "The remaining notes are on the crystal's structure and ground state.", "Without a U, the gap in r²SCAN+rVV10 of a compound with moments on an open d shell can be several times too narrow.", "r²SCAN+rVV10 can choose the wrong magnetic order, or give one to a crystal that really has none."], "values": {"mean_charges_e": {"Tl": 0.82, "Tc": 1.96, "Cl": -0.56, "F": -0.69}, "mean_basin_volumes_Å3": {"Tl": 28.3, "Tc": 11.6, "Cl": 26.1, "F": 14.9}}, "structure": {"cell": {"a": 10.965, "b": 6.82, "c": 5.514, "beta": 100.73}, "sites": [["Tl", "4i", 0.3287, 0, 0.6854], ["Tc", "2a", 0, 0, 0], ["Cl", "8j", 0.0976, 0.2462, 0.8036], ["F", "4i", 0.1412, 0, 0.2701]], "relaxed_in": "r²SCAN+rVV10", "starting_structure": "a calculated one from the Alexandria database"}, "ground_state": {"method": "r²SCAN+rVV10", "program": "our DFT code", "energy_above_hull_meV_per_atom": 30, "magnetic_order": "antiferromagnetic"}, "run_times": {"this_property": ["Our DFT code, r²SCAN+rVV10 single point with Bader charges (18 atoms, 108 k-points, spin-polarised): 57 s on 16 vCPUs (Intel Xeon)."]}}